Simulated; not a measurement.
{"series": "Responses to fields and strains: ZrO2 with n Lu on cation sites and n Ta on cation sites, in a cell of 32 formula units, stress-free", "what_changes": "the number n", "about": "These values are gathered from the members' own records, and the series may have further members that aren't given here. A pair of members is compared in the methods that have both. The methods disagree on it if two put it in opposite orders, each by more than any stated margin, and it's otherwise too close to tell if one is within that margin. Signs are counted likewise. A percentage is null where the mean size is within the margin. Agreement between methods doesn't show that they're right.", "quantities": [{"quantity": "the polar phase's mean static permittivity", "methods_and_checks": ["DFT, for one domain at 0 K, from structures that the learned potential PET-MAD proposed. Each functional has its own relaxations. Against measurements, the static permittivity of stress-free cells in r²SCAN+rVV10 had errors of −31 to +145% (8 values) in HfO2 and its alloys and −11 to +27% (6 values) in ZrO2 and its alloys."], "members": [{"member": "n = 0 (Zr32O64)", "r²SCAN+rVV10": 25.0, "r²SCAN": 25.8, "PBEsol": 26.4, "LDA": 24.5, "HSE06": 24.8}, {"member": "n = 1 (Zr30LuTaO64)", "r²SCAN+rVV10": 25.0, "r²SCAN": 25.9, "PBEsol": 26.4, "LDA": 24.5, "HSE06": 24.9}, {"member": "n = 2 (Zr28Lu2Ta2O64)", "r²SCAN+rVV10": 25.0, "r²SCAN": 25.9, "PBEsol": 26.4, "LDA": 24.5, "HSE06": 24.9}, {"member": "n = 4 (Zr24Lu4Ta4O64)", "r²SCAN+rVV10": 25.1, "r²SCAN": 26.2, "PBEsol": 26.5, "LDA": 24.5, "HSE06": 25.3}], "agreement": {"margin": 0.2, "all methods": {"on_each_member's_sign": {"agree": 4, "disagree": 0}, "on_each_pair's_order": {"agree": 0, "disagree": 0, "too_close_to_tell": 6}}, "r²SCAN against r²SCAN+rVV10": {"on_each_member's_sign": {"agree": 4, "disagree": 0}, "on_each_pair's_order": {"agree": 0, "disagree": 0, "too_close_to_tell": 6}, "mean_difference": 0.925, "mean_absolute_difference_as_percent_of_the_mean_size": 3.7, "mean_absolute_difference_in_changes_between_members_as_percent_of_their_mean_size": null}, "PBEsol against r²SCAN+rVV10": {"on_each_member's_sign": {"agree": 4, "disagree": 0}, "on_each_pair's_order": {"agree": 0, "disagree": 0, "too_close_to_tell": 6}, "mean_difference": 1.4, "mean_absolute_difference_as_percent_of_the_mean_size": 5.6, "mean_absolute_difference_in_changes_between_members_as_percent_of_their_mean_size": null}, "LDA against r²SCAN+rVV10": {"on_each_member's_sign": {"agree": 4, "disagree": 0}, "on_each_pair's_order": {"agree": 0, "disagree": 0, "too_close_to_tell": 6}, "mean_difference": -0.525, "mean_absolute_difference_as_percent_of_the_mean_size": 2.1, "mean_absolute_difference_in_changes_between_members_as_percent_of_their_mean_size": null}, "HSE06 against r²SCAN+rVV10": {"on_each_member's_sign": {"agree": 4, "disagree": 0}, "on_each_pair's_order": {"agree": 0, "disagree": 0, "too_close_to_tell": 6}, "mean_difference": -0.05, "mean_absolute_difference_as_percent_of_the_mean_size": 0.6, "mean_absolute_difference_in_changes_between_members_as_percent_of_their_mean_size": null}}}, {"quantity": "the polar phase's e33, in C/m²", "methods_and_checks": ["DFT, for one domain at 0 K, from structures that the learned potential PET-MAD proposed. Each functional has its own relaxations. Signs are for an axis along the polarisation, as counted from the fluorite structure. This quantity wasn't checked against measurements in HfO2 or ZrO2."], "members": [{"member": "n = 0 (Zr32O64)", "r²SCAN+rVV10": -1.66, "r²SCAN": -1.48, "PBEsol": -1.56, "LDA": -1.78, "HSE06": -1.41}, {"member": "n = 1 (Zr30LuTaO64)", "r²SCAN+rVV10": -1.65, "r²SCAN": -1.49, "PBEsol": -1.54, "LDA": -1.75, "HSE06": -1.42}, {"member": "n = 2 (Zr28Lu2Ta2O64)", "r²SCAN+rVV10": -1.63, "r²SCAN": -1.47, "PBEsol": -1.52, "LDA": -1.72, "HSE06": -1.4}, {"member": "n = 4 (Zr24Lu4Ta4O64)", "r²SCAN+rVV10": -1.67, "r²SCAN": -1.57, "PBEsol": -1.53, "LDA": -1.72, "HSE06": -1.52}], "agreement": {"margin": 0.015, "all methods": {"on_each_member's_sign": {"agree": 4, "disagree": 0}, "on_each_pair's_order": {"agree": 1, "disagree": 2, "too_close_to_tell": 3}}, "r²SCAN against r²SCAN+rVV10": {"on_each_member's_sign": {"agree": 4, "disagree": 0}, "on_each_pair's_order": {"agree": 3, "disagree": 0, "too_close_to_tell": 3}, "mean_difference": 0.15, "mean_absolute_difference_as_percent_of_the_mean_size": 9.1, "mean_absolute_difference_in_changes_between_members_as_percent_of_their_mean_size": 184.6}, "PBEsol against r²SCAN+rVV10": {"on_each_member's_sign": {"agree": 4, "disagree": 0}, "on_each_pair's_order": {"agree": 2, "disagree": 0, "too_close_to_tell": 4}, "mean_difference": 0.115, "mean_absolute_difference_as_percent_of_the_mean_size": 7.0, "mean_absolute_difference_in_changes_between_members_as_percent_of_their_mean_size": 92.3}, "LDA against r²SCAN+rVV10": {"on_each_member's_sign": {"agree": 4, "disagree": 0}, "on_each_pair's_order": {"agree": 2, "disagree": 1, "too_close_to_tell": 3}, "mean_difference": -0.09, "mean_absolute_difference_as_percent_of_the_mean_size": 5.4, "mean_absolute_difference_in_changes_between_members_as_percent_of_their_mean_size": 169.2}, "HSE06 against r²SCAN+rVV10": {"on_each_member's_sign": {"agree": 4, "disagree": 0}, "on_each_pair's_order": {"agree": 3, "disagree": 0, "too_close_to_tell": 3}, "mean_difference": 0.215, "mean_absolute_difference_as_percent_of_the_mean_size": 13.0, "mean_absolute_difference_in_changes_between_members_as_percent_of_their_mean_size": 230.8}}}, {"quantity": "the polar phase's d33 with its plane clamped, in pm/V", "methods_and_checks": ["DFT, for one domain at 0 K, from structures that the learned potential PET-MAD proposed. Each functional has its own relaxations. Signs are for an axis along the polarisation, as counted from the fluorite structure. This quantity wasn't checked against measurements in HfO2 or ZrO2."], "members": [{"member": "n = 0 (Zr32O64)", "r²SCAN+rVV10": -4.43, "r²SCAN": -3.9, "PBEsol": -4.29, "LDA": -4.76, "HSE06": -3.56}, {"member": "n = 1 (Zr30LuTaO64)", "r²SCAN+rVV10": -4.45, "r²SCAN": -3.95, "PBEsol": -4.28, "LDA": -4.73, "HSE06": -3.62}, {"member": "n = 2 (Zr28Lu2Ta2O64)", "r²SCAN+rVV10": -4.42, "r²SCAN": -3.93, "PBEsol": -4.23, "LDA": -4.67, "HSE06": -3.59}, {"member": "n = 4 (Zr24Lu4Ta4O64)", "r²SCAN+rVV10": -4.64, "r²SCAN": -4.32, "PBEsol": -4.38, "LDA": -4.76, "HSE06": -4.06}], "agreement": {"margin": 0.05, "all methods": {"on_each_member's_sign": {"agree": 4, "disagree": 0}, "on_each_pair's_order": {"agree": 1, "disagree": 0, "too_close_to_tell": 5}}, "r²SCAN against r²SCAN+rVV10": {"on_each_member's_sign": {"agree": 4, "disagree": 0}, "on_each_pair's_order": {"agree": 3, "disagree": 0, "too_close_to_tell": 3}, "mean_difference": 0.46, "mean_absolute_difference_as_percent_of_the_mean_size": 10.3, "mean_absolute_difference_in_changes_between_members_as_percent_of_their_mean_size": 94.1}, "PBEsol against r²SCAN+rVV10": {"on_each_member's_sign": {"agree": 4, "disagree": 0}, "on_each_pair's_order": {"agree": 3, "disagree": 0, "too_close_to_tell": 3}, "mean_difference": 0.19, "mean_absolute_difference_as_percent_of_the_mean_size": 4.2, "mean_absolute_difference_in_changes_between_members_as_percent_of_their_mean_size": 55.9}, "LDA against r²SCAN+rVV10": {"on_each_member's_sign": {"agree": 4, "disagree": 0}, "on_each_pair's_order": {"agree": 1, "disagree": 0, "too_close_to_tell": 5}, "mean_difference": -0.245, "mean_absolute_difference_as_percent_of_the_mean_size": 5.5, "mean_absolute_difference_in_changes_between_members_as_percent_of_their_mean_size": 97.1}, "HSE06 against r²SCAN+rVV10": {"on_each_member's_sign": {"agree": 4, "disagree": 0}, "on_each_pair's_order": {"agree": 3, "disagree": 0, "too_close_to_tell": 3}, "mean_difference": 0.777, "mean_absolute_difference_as_percent_of_the_mean_size": 17.3, "mean_absolute_difference_in_changes_between_members_as_percent_of_their_mean_size": 127.9}}}, {"quantity": "the tetragonal phase's mean static permittivity", "methods_and_checks": ["DFT, for one domain at 0 K, from structures that the learned potential PET-MAD proposed. Each functional has its own relaxations. Against measurements, the static permittivity of stress-free cells in r²SCAN+rVV10 had errors of −31 to +145% (8 values) in HfO2 and its alloys and −11 to +27% (6 values) in ZrO2 and its alloys."], "members": [{"member": "n = 0 (Zr32O64)", "r²SCAN+rVV10": 48.7, "r²SCAN": 56.8, "PBEsol": 51.5, "LDA": 40.2, "HSE06": 52.3}, {"member": "n = 1 (Zr30LuTaO64)", "r²SCAN+rVV10": 56.5, "r²SCAN": 74.7, "PBEsol": 59.5, "LDA": 42.3, "HSE06": 87.7}, {"member": "n = 2 (Zr28Lu2Ta2O64)", "r²SCAN+rVV10": 51.2, "r²SCAN": 57.0, "PBEsol": 58.1, "LDA": 45.2, "HSE06": 53.5}, {"member": "n = 4 (Zr24Lu4Ta4O64)", "r²SCAN+rVV10": 36.4, "r²SCAN": 39.6, "PBEsol": 38.8, "LDA": 35.7, "HSE06": 38.4}], "agreement": {"margin": 0.5, "all methods": {"on_each_member's_sign": {"agree": 4, "disagree": 0}, "on_each_pair's_order": {"agree": 4, "disagree": 1, "too_close_to_tell": 1}}, "r²SCAN against r²SCAN+rVV10": {"on_each_member's_sign": {"agree": 4, "disagree": 0}, "on_each_pair's_order": {"agree": 5, "disagree": 0, "too_close_to_tell": 1}, "mean_difference": 8.82, "mean_absolute_difference_as_percent_of_the_mean_size": 18.3, "mean_absolute_difference_in_changes_between_members_as_percent_of_their_mean_size": 75.3}, "PBEsol against r²SCAN+rVV10": {"on_each_member's_sign": {"agree": 4, "disagree": 0}, "on_each_pair's_order": {"agree": 6, "disagree": 0}, "mean_difference": 3.77, "mean_absolute_difference_as_percent_of_the_mean_size": 7.8, "mean_absolute_difference_in_changes_between_members_as_percent_of_their_mean_size": 21.8}, "LDA against r²SCAN+rVV10": {"on_each_member's_sign": {"agree": 4, "disagree": 0}, "on_each_pair's_order": {"agree": 5, "disagree": 1}, "mean_difference": -7.35, "mean_absolute_difference_as_percent_of_the_mean_size": 15.2, "mean_absolute_difference_in_changes_between_members_as_percent_of_their_mean_size": 68.5}, "HSE06 against r²SCAN+rVV10": {"on_each_member's_sign": {"agree": 4, "disagree": 0}, "on_each_pair's_order": {"agree": 6, "disagree": 0}, "mean_difference": 9.77, "mean_absolute_difference_as_percent_of_the_mean_size": 20.3, "mean_absolute_difference_in_changes_between_members_as_percent_of_their_mean_size": 141.6}}}, {"quantity": "the monoclinic phase's mean static permittivity", "methods_and_checks": ["DFT, for one domain at 0 K, from structures that the learned potential PET-MAD proposed. Each functional has its own relaxations. Against measurements, the static permittivity of stress-free cells in r²SCAN+rVV10 had errors of −31 to +145% (8 values) in HfO2 and its alloys and −11 to +27% (6 values) in ZrO2 and its alloys."], "members": [{"member": "n = 0 (Zr32O64)", "r²SCAN+rVV10": 19.8, "r²SCAN": 20.1, "PBEsol": 20.6, "LDA": 19.5, "HSE06": 19.2}, {"member": "n = 1 (Zr30LuTaO64)", "r²SCAN+rVV10": 19.9, "r²SCAN": 20.2, "PBEsol": 20.7, "LDA": 19.6, "HSE06": 19.4}, {"member": "n = 2 (Zr28Lu2Ta2O64)", "r²SCAN+rVV10": 20.0, "r²SCAN": 20.3, "PBEsol": 20.8, "LDA": 19.7, "HSE06": 19.5}, {"member": "n = 4 (Zr24Lu4Ta4O64)", "r²SCAN+rVV10": 20.1, "r²SCAN": 20.4, "PBEsol": 20.9, "LDA": 19.8, "HSE06": 19.6}], "agreement": {"margin": 0.2, "all methods": {"on_each_member's_sign": {"agree": 4, "disagree": 0}, "on_each_pair's_order": {"agree": 1, "disagree": 0, "too_close_to_tell": 5}}, "r²SCAN against r²SCAN+rVV10": {"on_each_member's_sign": {"agree": 4, "disagree": 0}, "on_each_pair's_order": {"agree": 1, "disagree": 0, "too_close_to_tell": 5}, "mean_difference": 0.3, "mean_absolute_difference_as_percent_of_the_mean_size": 1.5, "mean_absolute_difference_in_changes_between_members_as_percent_of_their_mean_size": null}, "PBEsol against r²SCAN+rVV10": {"on_each_member's_sign": {"agree": 4, "disagree": 0}, "on_each_pair's_order": {"agree": 1, "disagree": 0, "too_close_to_tell": 5}, "mean_difference": 0.8, "mean_absolute_difference_as_percent_of_the_mean_size": 4.0, "mean_absolute_difference_in_changes_between_members_as_percent_of_their_mean_size": null}, "LDA against r²SCAN+rVV10": {"on_each_member's_sign": {"agree": 4, "disagree": 0}, "on_each_pair's_order": {"agree": 1, "disagree": 0, "too_close_to_tell": 5}, "mean_difference": -0.3, "mean_absolute_difference_as_percent_of_the_mean_size": 1.5, "mean_absolute_difference_in_changes_between_members_as_percent_of_their_mean_size": null}, "HSE06 against r²SCAN+rVV10": {"on_each_member's_sign": {"agree": 4, "disagree": 0}, "on_each_pair's_order": {"agree": 1, "disagree": 0, "too_close_to_tell": 5}, "mean_difference": -0.525, "mean_absolute_difference_as_percent_of_the_mean_size": 2.6, "mean_absolute_difference_in_changes_between_members_as_percent_of_their_mean_size": null}}}]}